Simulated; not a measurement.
{"formula": "MnPtSbO6", "space_group": "Pc", "property": "relaxed structure and formation energy", "method": {"name": "r²SCAN+U (U = 1.7 eV on Mn)", "program": "dft", "known_error": "On oxides and halides with a U in our tests, it missed measured formation enthalpies by 0.03 eV per atom and volumes by 1% on average. Its competing phases and elements may have used any of our builds. Put on one zero, their energies agreed within 0.13 meV per atom in nine of ten, but about one magnetic run in fifty ended in another state."}, "notes": ["A learned potential took the relaxation's first steps, and DFT finished it. No distortion of lower symmetry was looked for, except any that an order of spins or orbitals brings, so the crystal may be unstable against one.", "The values with spin–orbit coupling rest on a further run, with no atom moved and the spins started along c. All the others leave it out.", "The hull is built from a list of measured and predicted phases of these elements, in the same method. Most of those were relaxed by a learned potential and then loosely by DFT, which in a few left the potential's cell as it was.", "The energies of the metals with a U, and of O₂, F₂ and Cl₂, each have a shift that is fitted to measured formation enthalpies.", "A label such as O1 counts that element's sites, in the structure's order.", "Our list of phases has no other structure of this formula, so none was compared.", "In our tests on oxides, the gap in r²SCAN with a U missed measured ones by 0.5 eV on average, and was about as often too wide as too narrow.", "r²SCAN+U can choose the wrong magnetic order, or give one to a crystal that really has none."], "caution": "Some of these results are doubtful; see the notes after them.", "values": {"formation_energy_eV_per_atom": -1.445, "energy_above_hull_meV_per_atom": 16, "band_gap_eV": 0.5, "gap_is_direct": false, "least_direct_gap_eV": 0.57, "density_g_per_cm3": 7.85, "volume_Å3_per_atom": 10.99, "magnetic_order": "ferromagnetic", "kind_of_order_is_decided_in_this_method": true, "net_moment_μB_per_formula_unit": 4.0, "formation_energy_with_spin_orbit_eV_per_atom": -1.452, "band_gap_with_spin_orbit_eV": 0.52, "dimensions_of_bonding": 3, "is_polar": true, "nearest_neighbours_Å": {"Mn–O": 1.92, "Pt–O": 1.97, "Sb–O": 1.97}, "neighbours": {"Mn": "6 O at 1.92 to 2.07 Å [MnO₆ octahedron, angles 78 to 103°]", "Pt": "6 O at 1.97 to 2.03 Å [PtO₆ octahedron, angles 77 to 103°]", "Sb": "6 O at 1.97 to 2.02 Å [SbO₆ octahedron, angles 78 to 102°]", "O1, O2, O3, O4, O5 and O6": "1 Mn at 1.92 to 2.07 Å, 1 Sb at 1.97 to 2.02 Å and 1 Pt at 1.97 to 2.03 Å"}, "shortest_distances_of_other_pairs_Å": {"Mn–Sb": 3.1, "Pt–Sb": 3.12, "Mn–Pt": 3.12}, "lowest_mixture_of_other_formulas": [{"formula": "MnSbO4", "space_group": "Cmmm", "share_of_atoms": 0.667, "formation_energy_eV_per_atom": -1.83, "structure_is_by_analogy": true}, {"formula": "PtO2", "space_group": "Pnnm", "share_of_atoms": 0.333, "formation_energy_eV_per_atom": -0.724, "structure_is_from": "the Materials Project"}], "energy_above_that_mixture_meV_per_atom": 16}, "structure": {"cell": {"a": 4.599, "b": 4.603, "c": 10.301, "beta": 114.88}, "sites": [["Mn", "2a", 0, 0.2488, 0], ["Pt", "2a", 0.3324, 0.2391, 0.3342], ["Sb", "2a", 0.665, 0.2629, 0.6681], ["O", "2a", 0.0229, 0.0729, 0.8351], ["O", "2a", 0.3105, 0.4483, 0.5018], ["O", "2a", 0.3619, 0.0401, 0.1679], ["O", "2a", 0.6364, 0.4602, 0.8319], ["O", "2a", 0.6959, 0.0611, 0.5022], ["O", "2a", 0.9728, 0.4272, 0.1634]], "relaxed_in": "r²SCAN+U (U = 1.7 eV on Mn)", "before_relaxation": {"source": "a guess, made by putting other elements into another crystal's structure, and relaxing or resizing it with learned potentials", "space_group": "Pc", "cell": {"a": 4.6, "b": 4.604, "c": 10.291, "beta": 115.06}, "sites": [["Mn", "2a", 0, 0.2496, 0], ["Pt", "2a", 0.3316, 0.2431, 0.3339], ["Sb", "2a", 0.6656, 0.2585, 0.6676], ["O", "2a", 0.0228, 0.0698, 0.8355], ["O", "2a", 0.3093, 0.4488, 0.5026], ["O", "2a", 0.3592, 0.0465, 0.1655], ["O", "2a", 0.6383, 0.4526, 0.8333], ["O", "2a", 0.6972, 0.0593, 0.5017], ["O", "2a", 0.9715, 0.4313, 0.1625]]}}, "notes_on_the_results": {"notes": ["Through its 6 O, Mn shares edges with 1 Pt and 1 Sb, and corners with 4 Pt and 4 Sb. Through its 6 O, Pt shares edges with 1 Mn and 1 Sb, and corners with 4 Mn and 4 Sb. Through its 6 O, Sb shares edges with 1 Mn and 1 Pt, and corners with 4 Mn and 4 Pt.", "The formation energy is relative to Mn's fitted energy, fcc Pt, rhombohedral Sb and O₂'s fitted energy.", "The relaxed crystal is itself among the listed phases, one built by analogy with a form of PtCrSbO₆.", "Occupations of the d shells' natural orbitals, out of 1 for each spin, with U = 1.7 eV on Mn: Mn, majority 1.00, 0.99 × 2, 0.95, 0.46 and minority 0.23, 0.16, 0.09, 0.07, 0.04.", "The electrons with a U may settle in several states, and this is the lowest that a search found in this cell.", "The band gap is indirect, from a point near k = (0.25, 0.22, 0) to a point near k = (0.29, 0.5, −0.32). Both edges of the gap belong to the majority spin. The least direct gap within one spin lies at a point near k = (0.22, 0.46, −0.22). Here k is in the reciprocal axes of the conventional cell."]}, "run_times": {"relaxation_and_ground_state": ["The learned potential PET-OMat, first guess at the structure, which DFT may not use (18 atoms): 18 s on 4 vCPUs (AMD EPYC).", "r²SCAN+U single point, 4 runs (18 atoms, spin-polarised): from 13 s (24 k-points, light settings) to 29 s (48 k-points) on 4 vCPUs (AMD EPYC), summing to 84 s.", "r²SCAN+U single point, 22 runs (spin-polarised): from 14 s (18 atoms, 120 k-points, light settings) to 1.7 min (36 atoms, 98 k-points) on 16 vCPUs, summing to 14 min.", "r²SCAN+U search for the lowest filling of the orbitals, 2 runs (18 atoms, 18 k-points, spin-polarised, light settings): 17 to 23 s each on 4 vCPUs (AMD EPYC).", "r²SCAN+U relaxation, 2 runs (18 atoms, spin-polarised): 37 s (100 k-points, 8 steps) and 1.9 min (196 k-points, 6 steps) on 16 vCPUs (AMD EPYC).", "r²SCAN+U single point with band energies, 4 runs (18 atoms, spin-polarised): from 18 s (64 k-points, bands at 20 k-points) to 77 s (196 k-points, bands at 191 k-points) on 16 vCPUs (AMD EPYC), summing to 2.9 min.", "r²SCAN+U+SOC single point with band energies (18 atoms, 64 k-points, bands at 20 k-points): 2.7 min on 16 vCPUs (AMD EPYC).", "Together these used 6.1 vCPU-hours."]}}